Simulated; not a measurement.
{"material": "amorphous Si₂₁Sb₁₅Te₆₄", "nominal_atomic_percent": {"Sb": 15.0, "Si": 21.0, "Te": 64.0}, "how_its_cells_were_made": "A learned potential (a NEP) cooled 6 melts of about 100 atoms (starting temperature 1200 K) at 0.7 K/ps, under 0.3 GPa, and another, PET-MAD, annealed them. VASP, in r²SCAN+rVV10 without spin, then relaxed each glass's atoms and volume at 0 K. The melts were cooled under a load, which was chosen to bring six trial glasses near their measured densities. So fast a quench leaves more disorder than a real glass has, and the composition may really crystallise or unmix.", "cell": "Number 3 of 6. One cell's values scatter about the glass's.", "atoms_in_the_cell": {"Sb": 16, "Si": 21, "Te": 65}, "structure": {"method": "A learned potential's quench, last relaxed in r²SCAN+rVV10 by our DFT code.", "cubic_cell_side_angstrom": 15.459, "positions_angstrom": {"Sb": [[15.19, 10.18, 9.12], [12.38, 10.72, 8.44], [10.85, 11.46, 1.49], [0.01, 9.44, 0.81], [3.51, 7.72, 14.29], [7.95, 13.23, 14.38], [12.24, 13.62, 14.18], [3.38, 9.63, 3.04], [5.59, 3.79, 4.14], [14.31, 5.82, 2.7], [5.14, 1.69, 0.75], [4.96, 12.76, 8.33], [1.21, 11.46, 6.94], [4.35, 8.34, 6.9], [2.59, 11.39, 12.31], [8.69, 6.22, 11.95]], "Si": [[6.76, 4.97, 0.01], [14.14, 2.21, 2.57], [13.59, 2.85, 4.79], [4.26, 14.47, 13.29], [1.92, 6.71, 11.3], [9.66, 7.81, 15.46], [3.09, 1.08, 3.81], [11.72, 0.93, 11.03], [6.58, 0.97, 9.63], [1.37, 6.33, 9.04], [9.14, 8.97, 8.17], [9.05, 9.6, 14.1], [1.07, 7.84, 13.19], [15.36, 14.75, 4.9], [13.59, 1.4, 12.39], [12.25, 0.97, 7.28], [7.61, 11.51, 5.67], [9.97, 8.51, 6.04], [11.69, 14.12, 10.3], [0.34, 3.45, 11.29], [7.52, 5.94, 6.5]], "Te": [[8.31, 9.46, 4.39], [14.2, 15.14, 2.7], [14.93, 7.61, 8.05], [12.31, 2.57, 9.2], [10.0, 14.62, 0.29], [3.48, 5.8, 7.78], [6.45, 4.76, 12.98], [6.27, 15.19, 7.46], [8.4, 11.41, 8.09], [7.27, 7.31, 8.65], [2.2, 0.94, 1.37], [10.59, 5.99, 14.01], [8.39, 2.75, 9.39], [13.55, 12.13, 0.81], [11.07, 14.28, 7.8], [4.14, 10.39, 14.44], [7.49, 8.75, 12.35], [13.85, 0.47, 14.71], [6.73, 3.6, 6.92], [14.82, 1.28, 6.49], [11.36, 8.59, 1.68], [14.69, 6.86, 14.52], [8.47, 3.4, 3.22], [0.47, 4.0, 8.85], [2.38, 14.4, 4.93], [5.58, 0.71, 3.43], [5.88, 6.65, 4.68], [14.36, 5.13, 5.45], [5.09, 11.86, 5.54], [3.44, 9.72, 9.4], [0.14, 10.17, 12.94], [5.43, 14.04, 0.08], [11.13, 10.73, 13.17], [7.57, 15.12, 11.58], [14.34, 12.72, 5.94], [13.68, 3.92, 12.6], [9.61, 1.97, 12.01], [2.23, 13.38, 8.84], [4.26, 7.68, 11.13], [12.35, 9.28, 5.97], [4.18, 1.54, 10.15], [1.9, 13.76, 13.65], [8.1, 2.85, 0.55], [7.68, 10.83, 0.4], [11.54, 5.12, 2.49], [11.21, 2.01, 5.24], [14.5, 8.53, 3.34], [2.02, 8.49, 5.25], [9.95, 6.0, 5.84], [12.26, 2.85, 0.99], [4.56, 4.57, 1.25], [11.06, 12.47, 4.14], [9.81, 12.76, 11.53], [4.32, 1.53, 12.91], [2.17, 7.56, 1.41], [0.71, 3.34, 1.54], [0.28, 0.93, 11.16], [8.53, 13.49, 4.36], [11.0, 8.64, 9.81], [7.52, 7.07, 1.16], [2.68, 3.16, 5.05], [1.5, 11.52, 2.31], [5.47, 13.09, 11.54], [2.36, 4.49, 12.43], [13.84, 13.13, 10.97]]}}, "density": {"method": "The volume that VASP's r²SCAN+rVV10 gave after the learned potential's quench.", "known_error": "It was about 4% under the measured density in 32 chalcogenide glasses and films.", "g_per_cm3": 4.87}, "thermal_conductivity": {"method": "Calculated by the harmonic theory of Allen and Feldman, in r²SCAN+rVV10 without spin, by our plane-wave PAW DFT code. That relaxed the cell's atoms again at its volume, to 0.003 eV/Å, and found its force constants by perturbation theory, at 300 eV and Γ. They were interpolated to 4×4×4 wavevectors, with the long-ranged forces of the Born charges. A mode's diffusivity sums its couplings to the others by the heat flux, and we gave that sum's delta function a Gaussian's standard deviation of 0.3 meV, which is four spacings of the lower half of the modes. The modes have Bose–Einstein statistics, and the structure is frozen at every temperature. Anharmonicity, the long free paths of sound waves, any electrons' heat and a film's interfaces are left out.", "known_error": "It usually reads low, and it failed its check on changes. For about 35 chalcogenide glasses and films at room temperature, it gave a median of about 0.75 of the measured value, and 0.6 to 1.15 for eight in ten. Most bulk selenides read about 0.7, as did Ge₂Sb₂Te₅, the best-measured film, while one laboratory's films and two Te-rich glasses mostly read high. It followed the changes among bulk Ge–Ga–Se glasses, but among like tellurides it did worse than assuming none. Other temperatures are unchecked, and many such glasses soften or crystallise below 600 K.", "cautions": ["Some of these results are doubtful; see the notes after them."], "at_300_k_w_per_m_k": 0.121, "along_x_y_and_z_at_300_k_w_per_m_k": [0.114, 0.124, 0.127], "by_temperature_w_per_m_k": {"100 K": 0.114, "150 K": 0.118, "200 K": 0.12, "250 K": 0.121, "300 K": 0.121, "400 K": 0.122, "500 K": 0.122, "600 K": 0.122}, "notes_on_the_results": {"cautions": ["In this cell, some interpolated modes away from Γ are imaginary, and are left out."]}}, "dielectric_response": {"method": "Perturbation theory in r²SCAN+rVV10 by our DFT code, on one shifted k-point, with the ions' part from the harmonic modes at Γ. One soft mode can dominate that part in a cell.", "known_error": "These weren't checked against measurements, and defect levels in a quenched cell's gap can inflate them. In 99 chalcogenide cells the electronic constant was a median 6% above that of a method in VASP, and the static one 9%. In this cell, the program warned that the k-points may be too few for this response.", "electronic_dielectric_constant": 11.8, "static_dielectric_constant": 29.5, "mean_born_charges_e": {"Sb": 2.61, "Si": 1.73, "Te": -1.2}}, "run_times": ["r²SCAN+rVV10 relaxation, perturbation theory with a field and Allen–Feldman sums in our DFT code (102 atoms): 3,093 s on 16 vCPUs (AMD EPYC)."]}